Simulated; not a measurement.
{"step": "N–H + H′₂ → N–H′ + HH′", "site": "a dangling bond on N, backed by two Si", "place": "4.8 Å into the amorphous Si₃N₄ from interface 2, the N face, (000-1), of Al₀.₂₅Ga₀.₇₅N under Si₃N₄", "stack": "Si₃N₄ on the polar faces of Al₀.₂₅Ga₀.₇₅N", "series": ["the step X–H + H′₂ → X–H′ + HH′ (X is the site's own atom), at the dangling bonds in a stack of Si₃N₄ on the polar faces of Al₀.₂₅Ga₀.₇₅N", "X–H + H′₂ → X–H′ + HH′ (X is the site's own atom), at the dangling bond that H180 leaves in a stack of Si₃N₄ on the polar faces of Al₀.₂₅Ga₀.₇₅N, and in stacks of the same bonding, by the channel's share of Al"], "model": "The clean cell has 292 atoms and is 11.5 × 11.5 Å in the plane. It repeats 12 Å of Al₀.₂₅Ga₀.₇₅N and 11 Å of amorphous Si₃N₄, with no vacuum. In the plane the Al₀.₂₅Ga₀.₇₅N has r²SCAN's lattice constant of GaN (a = 3.184 Å). About a quarter of each plane's cations are Al, at random, but its band edges are an ordered alloy's. The film is one small network of about 3.0 g/cm³, which stands in for the glass. 10% of its atoms are H, which its band edges and permittivity leave out. Interface 1 has ten Ga–N and three Al–N bonds to the film. Interface 2 has seven N–Si bonds to the film, with three threefold N atoms left unbonded to it. Both faces' bonding was chosen by counting electrons, to fill every bond and to offset the crystal's polarisation. In r²SCAN the highest filled level, which lies mostly on N in the film, is 0.5 eV over the channel's valence edge. The cell has one twofold N atom, five fourfold N atoms and one fivefold Si atom. The cell has the bonds of a model of Si₃N₄ on the polar faces of GaN. That is one of 48 networks that were annealed by switching bonds under a model of springs, with 21 H atoms on chosen sorts of site. The learned potential PET-MAD relaxed the lowest, and r²SCAN chose among eight for a low energy, a clean gap, a small field in the channel and a usual density. The cell was aged until 47 anneals and pushes with PET-MAD proposed nothing that r²SCAN put 0.01 eV lower. r²SCAN then relaxed its atoms and its period. A real interface has many local structures, and this is only one.", "method": "Plane-wave PAW DFT in our DFT code, with waves that fade out about a cutoff of 510 eV and end at 561, the one k-point (¼, ¼, ¼) and 0.01 eV of Gaussian smearing. A model of springs sketched routes for this step, with its possible partners and the sides from which they meet. A learned potential followed those, and proposed 2 routes. The meta-GGA r²SCAN took a single point at each one's top, and relaxed the ends of each, with all atoms free in a fixed lattice. It ran a climbing-image nudged elastic band of five inner images on 2 of them, and the one with about the lowest top is given, with a preference for the named bonds and for low ends. The screened hybrid HSE06 then relaxed that route's ends and band again. The values in the double range-separated hybrid HISS are single points on HSE06's structures. The values in r²SCAN+rVV10 and the GGA RPBE are single points on r²SCAN's structures. The periodic images of each stage's fitted dipole are removed by this study's own model of layered dielectrics. Every functional's start, top and end were solved with a search for lower electronic states. This is one step at one site of one model, and another mechanism can be lower. The energies have no vibrations, tunnelling or temperature.", "known_errors": "Against 10 measured activation energies of H₂'s reaction with dangling bonds and of the H's loss, with zero-point terms, HSE06 was 0.35 eV off on average (16% of their size). That missed our marks, but beat predicting no change between like cases. The others' mean misses were: HISS 0.36 eV (17%), r²SCAN 0.39 eV (18%). At the Si and Ge of a channel, its barriers counted from H₂ in the gas were on average 0.33 eV too low (21%), and its energies to free an H atom 0.48 eV too high (18%). Some of the measured barriers count from H₂ dissolved in the oxide, which could move that first error by 0.1 eV (6%) either way. Those are all in Si, SiGe, SiC or SiO₂, and no other material's, passivant's or step's energy was checked. In 162 cases drawn at random, a wider search from another seed found a top over 0.1 eV lower in r²SCAN for 11, by up to 1.05 eV (65% of its barrier). In 124 cases, VASP's r²SCAN barrier on the same structures differed by 0.01 eV on average (0.9%).", "notes": ["In HSE06 the path passes a well of at least 0.37 eV, so it is more than one step, and only one of its tops was climbed.", "In r²SCAN the path passes a well of at least 0.32 eV, so it is more than one step, and only one of its tops was climbed.", "HSE06's band came to another top than r²SCAN's, with an atom over 0.7 Å away. So their barriers differ by the route as well as by the functional, and the top's vibrations aren't those of HSE06's."], "conventions": "The reaction energy is the end's less the start's. Each is this route's own local minimum, with the reactants or the products side by side, and their lowest form can lie well under it. Atoms keep their numbers in the clean stack, but for added ones and the site's own H, which follow those, and z runs across the layers. Each near atom is given in one periodic image, so a bond may cross the cell's edge. An IAO charge is an atom's charge in our DFT code's intrinsic atomic orbitals.", "bonds_in_HSE06": {"broken": ["N179–H293", "H294–H295"], "formed": ["N179–H294", "H293–H295"]}, "barrier_eV": {"HSE06": 0.98, "HISS": 1.05, "r²SCAN": 1.67, "r²SCAN+rVV10": 1.65, "RPBE": 1.58}, "reverse_barrier_eV": {"HSE06": 0.98, "HISS": 1.05, "r²SCAN": 1.67, "r²SCAN+rVV10": 1.65, "RPBE": 1.58}, "reaction_energy_eV": {"HSE06": 0.0, "HISS": 0.0, "r²SCAN": 0.0, "r²SCAN+rVV10": 0.0, "RPBE": 0.0}, "eV over the neutral passivated site alone and H₂ in the gas": {"start": {"HSE06": 0.65, "HISS": 0.57, "r²SCAN": 0.6, "r²SCAN+rVV10": 0.49, "RPBE": 1.01}, "top": {"HSE06": 1.63, "HISS": 1.62, "r²SCAN": 2.27, "r²SCAN+rVV10": 2.14, "RPBE": 2.59}, "end": {"HSE06": 0.65, "HISS": 0.57, "r²SCAN": 0.6, "r²SCAN+rVV10": 0.49, "RPBE": 1.01}}, "agreement_of_the_functionals": {"all_give_the_reaction_energy_one_sign": true}, "paths": {"HSE06": {"distance_along_it_angstrom": [0.0, 1.16, 2.36, 3.44, 4.63, 5.96, 7.37], "uncorrected_energy_eV": [0.0, 0.3, 0.41, 0.04, 0.98, 0.21, 0.0], "lengths_angstrom": {"N179–H293": [1.02, 1.01, 1.27, 2.08, 2.36, 2.66, 2.66], "N179–H294": [2.68, 2.73, 2.47, 2.06, 1.17, 1.02, 1.02], "H293–H295": [1.82, 1.71, 2.08, 1.87, 1.08, 0.74, 0.74], "H294–H295": [0.74, 0.74, 0.74, 0.74, 1.12, 1.91, 1.82]}}, "r²SCAN": {"distance_along_it_angstrom": [0.0, 1.1, 2.11, 3.03, 4.19, 5.27, 6.55], "uncorrected_energy_eV": [0.0, 0.32, 0.18, 0.0, 0.27, 1.67, 0.0], "lengths_angstrom": {"N179–H293": [1.02, 1.02, 1.04, 1.81, 2.33, 2.3, 2.67], "N179–H294": [2.68, 2.74, 2.47, 2.32, 1.94, 1.35, 1.02], "H293–H295": [1.83, 1.71, 2.09, 2.05, 1.65, 1.08, 0.74], "H294–H295": [0.74, 0.74, 0.74, 0.74, 0.75, 0.95, 1.83]}}}, "hydrogen's_vibrations_in_r²SCAN": {"moving_atoms_with_all_others_held": ["H293", "H294", "H295"], "harmonic_modes_per_cm": {"start": [229, 346, 469, 602, 625, 709, 1180, 3357, 4433], "top": ["1541i", 508, 1099, 1205, 1281, 1352, 1456, 1584, 2119], "end": [232, 345, 473, 606, 626, 710, 1180, 3357, 4429]}, "zero_point_energy_to_add_eV": {"barrier": {"H": -0.083, "D": -0.059}, "reverse_barrier": {"H": -0.084, "D": -0.059}, "reaction_energy": {"H": 0.001, "D": 0.0}}}, "rates": {"about": "Estimates as (kT/h) exp(−barrier/kT), with any zero-point term above, and with no entropy or tunnelling. They are for atoms that already lie as at that end, so the supply of a reactant isn't in them. A barrier under 0.15 eV has none, nor has a path with no top between its ends, or an end that is held or that lies over a dip. The isotope ratio is from the harmonic partition functions of the modes above. An error of 0.1 eV is a factor of 18 at 125 °C, and of 6 at 400 °C.", "forward at 125 °C": {"log10_per_second": {"HSE06": 1.6, "HISS": 0.7, "r²SCAN": -7.2, "r²SCAN+rVV10": -6.9, "RPBE": -6.0}, "rate_over_that_with_D_for_every_moving_H": 3.9}, "forward at 400 °C": {"log10_per_second": {"HSE06": 6.4, "HISS": 5.9, "r²SCAN": 1.3, "r²SCAN+rVV10": 1.4, "RPBE": 1.9}, "rate_over_that_with_D_for_every_moving_H": 2.9}, "reverse at 125 °C": {"log10_per_second": {"HSE06": 1.6, "HISS": 0.7, "r²SCAN": -7.2, "r²SCAN+rVV10": -6.9, "RPBE": -6.0}, "rate_over_that_with_D_for_every_moving_H": 3.9}, "reverse at 400 °C": {"log10_per_second": {"HSE06": 6.4, "HISS": 5.9, "r²SCAN": 1.3, "r²SCAN+rVV10": 1.4, "RPBE": 1.9}, "rate_over_that_with_D_for_every_moving_H": 2.9}}, "electrons_in_HSE06": {"gap of Al₀.₂₅Ga₀.₇₅N, eV": 3.72, "start": {"iao_charges": {"H293": 0.32, "H294": -0.01, "H295": 0.0, "N179": -1.02}}, "top": {"iao_charges": {"H293": 0.22, "H294": 0.24, "H295": -0.3, "N179": -1.06}, "localised orbitals over the valence edge of Al₀.₂₅Ga₀.₇₅N": [{"eV": 1.46, "spin": "both", "filling": 1.0, "largest_shares": {"H295": 0.34, "N257": 0.14, "N179": 0.12, "H293": 0.07}}]}, "end": {"iao_charges": {"H293": 0.0, "H294": 0.32, "H295": -0.01, "N179": -1.02}}}, "ends_in_HSE06": {"start": [{"atom": "H293", "bonds_angstrom": {"N179": 1.016}}, {"atom": "H294", "bonds_angstrom": {"H295": 0.74}}, {"atom": "H295", "bonds_angstrom": {"H294": 0.74}}, {"atom": "N179", "bonds_angstrom": {"H293": 1.016, "Si226": 1.703, "Si210": 1.728}, "bond_angles_degrees": [103.6, 111.9, 141.9]}], "end": [{"atom": "H293", "bonds_angstrom": {"H295": 0.74}}, {"atom": "H294", "bonds_angstrom": {"N179": 1.016}}, {"atom": "H295", "bonds_angstrom": {"H293": 0.74}}, {"atom": "N179", "bonds_angstrom": {"H294": 1.016, "Si226": 1.703, "Si210": 1.728}, "bond_angles_degrees": [103.6, 111.9, 141.9]}]}, "near_atoms_in_HSE06_angstrom": {"start": {"H295": [-0.35, 0.45, -0.23], "H293": [0.64, -0.57, 0.91], "H294": [-0.11, -0.09, -0.68], "H178": [-1.87, -0.73, -0.71], "N179": [1.53, -0.51, 1.4], "N257": [0.23, 1.73, 1.61], "N177": [-2.58, -0.42, -0.05], "N169": [1.09, 1.63, -2.07], "H170": [0.9, 2.41, -1.45], "N280": [1.94, -0.88, -1.88], "N270": [-1.33, -2.6, 0.4], "N278": [-0.9, -1.34, -2.52], "Si223": [-2.28, -1.45, 1.38], "Si199": [2.47, 0.75, -1.62], "N235": [-1.76, -0.23, 2.58], "Si210": [1.93, 1.17, 1.29], "Si231": [0.69, -1.0, -3.09], "Si226": [2.22, -2.04, 1.66], "N264": [2.91, 1.49, -0.16], "H166": [-1.33, 3.31, 0.07], "N277": [3.17, -2.41, 0.23], "N282": [1.26, -3.52, 1.73], "N251": [2.84, -1.8, 3.39]}, "top, those over 0.1 Å from the start": {"H295": [0.0, 0.0, 0.0], "H293": [-0.08, 0.81, 0.71], "H294": [0.9, -0.29, 0.59], "H178": [-1.7, -0.58, -0.61], "N179": [1.82, -0.46, 1.3], "N257": [-0.07, 1.67, 1.56], "N169": [1.19, 1.62, -2.03], "H170": [0.97, 2.33, -1.35], "Si199": [2.58, 0.73, -1.65], "N235": [-1.93, -0.2, 2.62], "Si210": [2.87, 0.84, 1.3], "N264": [3.21, 1.47, -0.26], "H166": [-1.37, 3.44, 0.03]}, "end, those over 0.1 Å from the start": {"H295": [-0.11, -0.08, -0.68], "H293": [-0.35, 0.45, -0.22], "H294": [0.64, -0.57, 0.9]}}, "other_routes_in_r²SCAN": ["Its top lies 0.51 eV under the given one's, and in it Si201–N278 also breaks, H160–Si201 also forms, N278–H295 also forms, H293–H294 also forms, N179–H294 doesn't change as named and H293–H295 doesn't change as named."], "run_times": ["r²SCAN relaxation in our DFT code (292 atoms): 58 s on 16 vCPUs (AMD EPYC).", "r²SCAN single point with a search for lower states in our DFT code, 4 runs (292 to 294 atoms): 129 to 325 s each on 16 vCPUs (AMD EPYC, Intel Xeon).", "sketches of the reaction's routes from a model of springs: 5 s on 2 vCPUs (AMD EPYC).", "searches for saddles and their ends with a learned potential, and not DFT (294 atoms): 67 s on one shared H100.", "r²SCAN single point in our DFT code, 2 runs (294 atoms): 75 to 126 s each on 16 vCPUs (Intel Xeon).", "r²SCAN relaxation of a reaction's end in our DFT code, 3 runs (294 atoms): 283 to 438 s each on 16 vCPUs (AMD EPYC 9755, Intel Xeon).", "r²SCAN relaxation of a reaction's end in our DFT code (294 atoms): 13 s on one H100.", "r²SCAN elastic band in our DFT code, 2 runs (294 atoms): 1,231 to 3,023 s each on 16 vCPUs (AMD EPYC, Intel Xeon).", "HSE06 relaxation in our DFT code (292 atoms): 342 s on 16 vCPUs (AMD EPYC).", "HSE06 single point with a search for lower states in our DFT code (292 atoms): 37 s on one H200.", "HSE06 relaxation of a reaction's end in our DFT code, 2 runs (294 atoms): 435 to 1,300 s each on 16 vCPUs (AMD EPYC, Intel Xeon).", "HSE06 elastic band in our DFT code (294 atoms): 4,616 s on 32 vCPUs (AMD EPYC 9755).", "HSE06 single point with a search for lower states in our DFT code, 3 runs (294 atoms): 604 to 1,637 s each on 32 vCPUs (AMD EPYC, Intel Xeon).", "HISS single point with a search for lower states in our DFT code, 3 runs (294 atoms): 601 to 812 s each on 32 vCPUs (AMD EPYC).", "HISS single point with a search for lower states in our DFT code (292 atoms): 59 s on one H200.", "RPBE single point with a search for lower states in our DFT code, 4 runs (292 to 294 atoms): 90 to 308 s each on 16 vCPUs (AMD EPYC, Intel Xeon, Intel Xeon 6975P-C).", "r²SCAN+rVV10 single point with a search for lower states in our DFT code, 4 runs (292 to 294 atoms): 171 to 392 s each on 16 vCPUs (AMD EPYC, Intel Xeon, Intel Xeon Platinum 8259CL).", "r²SCAN displacements of hydrogen in our DFT code, 3 runs (294 atoms): 547 to 1,473 s each on 16 vCPUs (AMD EPYC, Intel Xeon)."]}